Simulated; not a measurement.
{"formula": "Mn2(HPO3)F2", "space_group": "Pnma", "property": "Bader charges", "method": {"name": "r²SCAN+U (U = 1.7 eV on Mn), with Bader's analysis of the density", "program": "our DFT code", "known_error": "In our tests on over 100 crystals, our DFT code's and VASP's mean charges of an element differed by 0.01 e in the median, and by about 0.3 e at most, in perchlorates, where our DFT code's match a calculation with all the electrons."}, "notes": ["A Bader charge is not an oxidation state: in a salt it's usually smaller, and in an alloy it also counts how the atoms share the space.", "Our own script averages the atoms' charges, and gives any maximum of the density on a bond between two like atoms of a non-metal or metalloid to those atoms.", "The remaining notes are on the crystal's structure and ground state.", "In our tests on oxides of divalent Mn or Ni, the gap in r²SCAN with a U was mostly too narrow, by up to 1.8 eV.", "r²SCAN+U can choose the wrong magnetic order, or give one to a crystal that really has none."], "structure": {"cell": {"a": 7.586, "b": 10.234, "c": 5.53}, "sites": [["Mn", "8d", 0.0978, 0.0616, 0.2508], ["H", "4c", 0.2632, 0.25, 0.6865], ["P", "4c", 0.3356, 0.25, 0.9179], ["O", "4c", 0.1819, 0.25, 0.1012], ["O", "8d", 0.0518, 0.6265, 0.4419], ["F", "8d", 0.1547, 0.5453, 0.9277]], "relaxed_in": "r²SCAN+U (U = 1.7 eV on Mn)", "starting_structure": "a measured one from the Crystallography Open Database"}, "values": {"mean_charges_e": {"Mn": 1.63, "H": -0.57, "P": 3.66, "O": -1.56, "F": -0.84}, "mean_basin_volumes_Å3": {"Mn": 10.2, "H": 9.0, "P": 3.7, "O": 15.4, "F": 14.1}}, "ground_state": {"method": "r²SCAN+U", "program": "our DFT code", "energy_above_hull_meV_per_atom": 0, "magnetic_order": "antiferromagnetic"}, "run_times": {"this_property": ["Our DFT code, r²SCAN+U single point with Bader charges (36 atoms, 96 k-points, spin-polarised): 56 s on 16 vCPUs (AMD EPYC)."]}}